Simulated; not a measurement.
{"material": "amorphous SiO₂/largely crystalline HfO₂ with an oxide layer of 75% Ce and 25% V", "family": "dipole layers between amorphous silica and largely crystalline hafnia", "design": {"dopant": "V", "codopant": "Ce", "share": 75}, "added_cations_1e14_per_cm2": {"Ce": 5.44, "V": 1.81}, "method": "Learned potentials made this structure. NEP89 quenched the two films, and PET-MAD relaxed them, and then, with every mass set to 25 u, melted the middle of the stack at 5000 K, held it at 3200 K for 4.5 ps, cooled it to 1400 K in 9 ps and then to 100 K, and relaxed it. r²SCAN at 500 eV (PAW, Γ point, dipole correction) then relaxed it for up to 12 steps, towards 0.12 eV/Å. Atoms tagged 0 stayed where the potentials put them, and those tagged 2 moved as one body. The undoped stacks' and crystalline oxides' values were calculated beforehand in the DFT code, with the same PAW files. A threshold shift is the vacuum step of a blank, which is the same stack with a layer of HfO₂, less this stack's.", "check_against_measurements": "This method missed its check: for six elements, differences between mean shifts were 0.32 V off, where 0.25 was allowed and predicting no change gives 0.44. That supports a large change's direction, and not its size. The other quantities are unchecked. No measured shift was compared for Ce. No measured shift was compared for V.", "limits": "There is no silicon channel, gate metal or fixed charge, and the layer was put at the interface by hand. The potentials have no explicit long-range electrostatics. PET-MAD's energies favour large dipoles more than r²SCAN's do, so it probably exaggerates differences between layers. The slab's free faces can set its gap. The melt's height is fixed by an assumed volume for each oxide, which the added thickness mostly repeats.", "note": "This is one small glass. Its step scatters from glass to glass by 0.6 to 1.2 V, depending on the layer, so only the mean of many is a prediction. A state's shares are as the DFT code divides it among the atoms, and another division would give other shares.", "zero_of_the_shifts": "The blank only adds HfO₂ to HfO₂, which should shift nothing, yet its vacuum step lies 0.26 ± 0.05 V from that of the stack with no layer, for an unknown cause. So the zero of these shifts is unsure by about that much, and those from the blank were mostly more negative than the measured ones.", "threshold_shift_of_all_cells_V": {"mean": -0.461, "standard_error": 0.061, "cells": 122, "mean_from_the_stack_with_no_layer": -0.198}, "r2SCAN": {"vacuum_step_hafnia_less_silica_eV": -1.81, "slab_gap_eV": 1.471, "highest_filled_state_shares": {"Si": 0.0, "O": 0.91, "Hf": 0.02, "Ce": 0.07, "V": 0.0}, "lowest_empty_state_shares": {"Si": 0.0, "O": 0.03, "Hf": 0.0, "Ce": 0.96, "V": 0.01}, "threshold_shift_V": 0.438, "largest_force_left_eV_per_angstrom": 0.059, "dopants": {"Ce": {"effective_coordination_number": 5.1, "oxygen_bond_angstrom": 2.232, "share_of_its_oxygens_on_Si": 0.17, "share_of_its_oxygens_on_Hf": 0.52}, "V": {"effective_coordination_number": 3.97, "oxygen_bond_angstrom": 1.705, "share_of_its_oxygens_on_Si": 0.0, "share_of_its_oxygens_on_Hf": 0.62}}, "Si_O_Si_bridges": 46, "oxygens_on_one_Si": 4, "O_O_bonds": 0}, "structure_from_the_learned_potentials": {"cell_angstrom": [10.5, 10.5, 30.0], "elements": "Si Si Si O Si O Si O O O O Si Si Si Si O O Si O Si Si O O Si O Si O O Si O O Si O Si O Si Si O Si Si Si O O O O O O O O Si O O O O Si O O O O O O O O O O O O O O O O O O Hf Hf O O O O O O O O O Hf O O O O O O O O Hf O O O Hf O Hf O O Hf O Hf Hf Hf O O O Hf O O Hf Hf O O Hf O O Hf Hf O O O Hf Hf O O Hf Hf O Hf O O O O Hf Hf O O Hf O O Ce O O O O Ce V O O O O O V Ce Ce O O O O Ce O Ce O O O", "tags": "1011110001110111010111011010011010000100011100000101010010010000010101112111121121112221222121112212112211222222221122221121211112112121121212211111111111111111111111111", "positions_angstrom": [[2.933, 6.828, 11.452], [4.583, 10.281, 6.342], [5.609, 5.934, 11.282], [8.759, 10.195, 12.485], [9.292, 9.038, 13.511], [8.227, 3.954, 10.318], [7.96, 3.932, 8.728], [3.571, 0.845, 5.584], [2.392, 4.998, 7.846], [1.603, 3.478, 13.048], [5.869, 6.768, 9.918], [8.456, 6.42, 12.154], [2.43, 1.911, 6.101], [3.25, 0.648, 11.647], [4.292, 3.229, 10.551], [3.144, 0.557, 10.032], [4.439, 0.126, 7.945], [1.645, 4.213, 11.611], [9.932, 1.533, 7.601], [9.332, 3.77, 11.489], [8.389, 1.008, 11.599], [4.376, 6.559, 12.116], [4.771, 2.489, 9.123], [1.126, 9.243, 11.761], [5.343, 4.351, 10.982], [3.667, 1.329, 8.747], [3.172, 6.531, 9.881], [2.744, 3.464, 5.673], [8.448, 7.494, 6.899], [8.639, 7.579, 13.243], [1.674, 0.274, 11.949], [3.612, 7.319, 6.629], [1.823, 5.791, 12.014], [7.721, 10.218, 6.161], [0.664, 5.128, 5.98], [2.115, 6.365, 8.678], [6.062, 6.389, 8.368], [9.156, 2.33, 12.194], [2.249, 4.91, 6.222], [8.604, 1.15, 8.454], [9.87, 1.815, 5.997], [2.788, 3.842, 10.502], [0.222, 8.859, 10.425], [8.937, 6.94, 10.681], [9.361, 3.34, 5.659], [0.924, 1.578, 5.532], [7.606, 2.42, 8.269], [9.434, 7.773, 8.177], [8.337, 8.736, 5.859], [10.044, 7.561, 9.667], [4.711, 6.505, 7.508], [4.035, 2.15, 11.782], [7.852, 10.403, 7.773], [6.812, 1.255, 11.77], [9.651, 4.77, 6.403], [9.295, 4.494, 7.976], [0.677, 6.44, 9.384], [6.132, 10.405, 5.816], [3.072, 6.178, 5.573], [9.209, 5.02, 12.529], [4.128, 8.732, 6.043], [7.008, 7.414, 7.593], [8.808, 6.131, 6.069], [6.715, 4.896, 8.357], [2.352, 7.602, 7.639], [0.357, 8.874, 13.128], [8.712, 0.802, 5.417], [2.453, 8.327, 11.69], [2.51, 1.845, 7.728], [8.856, 0.848, 10.03], [6.897, 6.058, 12.197], [0.29, 3.875, 10.813], [8.606, 1.701, 24.509], [3.155, 7.125, 20.486], [8.522, 10.319, 20.502], [3.997, 7.647, 18.719], [7.423, 1.974, 14.923], [8.576, 3.452, 22.555], [7.909, 4.753, 18.331], [1.343, 6.738, 19.794], [0.922, 8.687, 24.583], [4.516, 8.706, 20.96], [7.297, 8.611, 20.733], [1.802, 4.27, 19.51], [4.731, 5.189, 23.039], [8.61, 8.693, 24.519], [8.573, 10.44, 22.563], [1.964, 8.873, 20.661], [5.85, 3.442, 22.743], [3.36, 1.693, 24.521], [8.579, 6.951, 22.553], [4.445, 1.582, 20.843], [0.606, 6.945, 22.754], [3.201, 3.29, 20.411], [6.776, 8.833, 17.429], [9.752, 5.221, 20.807], [3.362, 8.684, 24.509], [7.32, 6.942, 24.135], [1.924, 1.69, 20.035], [9.986, 5.197, 23.04], [7.245, 1.918, 17.585], [3.893, 7.462, 15.985], [7.315, 3.447, 24.135], [3.327, 6.922, 22.561], [8.298, 6.838, 20.465], [3.044, 0.03, 20.328], [9.986, 8.692, 23.052], [3.321, 10.446, 22.564], [3.322, 3.433, 22.555], [3.36, 5.18, 24.515], [9.987, 1.694, 23.047], [0.92, 1.695, 24.577], [0.917, 5.195, 24.573], [7.318, 10.444, 24.143], [5.837, 8.803, 19.307], [6.736, 2.958, 19.916], [0.598, 3.444, 22.757], [2.071, 10.44, 24.152], [6.171, 8.69, 24.567], [0.6, 10.442, 22.769], [8.62, 3.544, 20.366], [5.961, 4.821, 19.315], [6.165, 5.193, 24.564], [9.358, 7.181, 18.67], [8.607, 5.201, 24.506], [2.977, 8.738, 17.297], [5.624, 1.634, 18.79], [2.981, 10.158, 15.87], [4.353, 10.28, 18.762], [2.07, 6.936, 24.146], [0.476, 8.594, 19.189], [9.721, 10.303, 18.846], [4.73, 1.694, 23.045], [9.773, 8.648, 20.919], [6.168, 1.7, 24.568], [9.368, 1.672, 20.927], [7.213, 5.174, 20.891], [4.738, 8.688, 23.042], [0.43, 1.409, 18.231], [5.846, 10.443, 22.758], [6.785, 0.18, 19.587], [2.07, 3.44, 24.144], [5.852, 6.939, 22.744], [4.306, 5.266, 20.739], [7.552, 6.759, 17.027], [0.119, 4.348, 16.221], [4.841, 1.477, 16.853], [4.472, 3.377, 18.867], [9.027, 9.342, 15.064], [7.697, 0.133, 16.174], [3.326, 1.288, 16.148], [1.281, 7.816, 17.446], [9.772, 1.465, 16.611], [1.764, 10.146, 18.47], [1.991, 2.126, 16.927], [3.862, 4.939, 14.89], [4.012, 5.797, 16.327], [5.667, 1.206, 13.574], [8.513, 3.352, 16.48], [7.957, 5.363, 15.694], [3.454, 2.095, 14.679], [5.465, 5.445, 17.249], [4.242, 10.35, 12.606], [0.511, 5.31, 18.394], [6.198, 10.162, 14.771], [1.862, 3.872, 15.112], [6.574, 6.854, 19.149], [9.93, 3.119, 18.741], [2.56, 5.242, 17.023]]}, "structure_after_r2SCAN": {"cell_angstrom": [10.5, 10.5, 30.0], "elements": "Si Si Si O Si O Si O O O O Si Si Si Si O O Si O Si Si O O Si O Si O O Si O O Si O Si O Si Si O Si Si Si O O O O O O O O Si O O O O Si O O O O O O O O O O O O O O O O O O Hf Hf O O O O O O O O O Hf O O O O O O O O Hf O O O Hf O Hf O O Hf O Hf Hf Hf O O O Hf O O Hf Hf O O Hf O O Hf Hf O O O Hf Hf O O Hf Hf O Hf O O O O Hf Hf O O Hf O O Ce O O O O Ce V O O O O O V Ce Ce O O O O Ce O Ce O O O", "tags": "1011110001110111010111011010011010000100011100000101010010010000010101112111121121112221222121112212112211222222221122221121211112112121121212211111111111111111111111111", "positions_angstrom": [[2.968, 6.794, 11.434], [4.583, 10.281, 6.342], [5.633, 5.913, 11.279], [8.891, 10.207, 12.495], [9.385, 8.994, 13.474], [8.216, 3.956, 10.319], [7.96, 3.932, 8.728], [3.571, 0.845, 5.584], [2.392, 4.998, 7.846], [1.55, 3.386, 12.925], [5.879, 6.759, 9.923], [8.476, 6.407, 12.127], [2.43, 1.911, 6.101], [3.268, 0.634, 11.639], [4.315, 3.212, 10.554], [3.133, 0.559, 10.03], [4.439, 0.126, 7.945], [1.647, 4.202, 11.531], [9.932, 1.533, 7.601], [9.359, 3.774, 11.444], [8.46, 0.992, 11.589], [4.4, 6.529, 12.119], [4.771, 2.489, 9.123], [1.174, 9.209, 11.72], [5.366, 4.331, 10.985], [3.667, 1.329, 8.747], [3.192, 6.476, 9.868], [2.744, 3.464, 5.673], [8.448, 7.494, 6.899], [8.648, 7.579, 13.201], [1.699, 0.24, 11.961], [3.612, 7.319, 6.629], [1.861, 5.751, 12.014], [7.721, 10.218, 6.161], [0.664, 5.128, 5.98], [2.115, 6.365, 8.678], [6.062, 6.389, 8.368], [9.221, 2.333, 12.155], [2.249, 4.91, 6.222], [8.604, 1.15, 8.454], [9.87, 1.815, 5.997], [2.812, 3.813, 10.472], [0.237, 8.865, 10.4], [8.94, 6.937, 10.658], [9.361, 3.34, 5.659], [0.924, 1.578, 5.532], [7.606, 2.42, 8.269], [9.434, 7.773, 8.177], [8.337, 8.736, 5.859], [10.05, 7.564, 9.656], [4.711, 6.505, 7.508], [4.065, 2.125, 11.779], [7.852, 10.403, 7.773], [6.882, 1.206, 11.763], [9.651, 4.77, 6.403], [9.295, 4.494, 7.976], [0.687, 6.445, 9.396], [6.132, 10.405, 5.816], [3.072, 6.178, 5.573], [9.255, 5.02, 12.495], [4.128, 8.732, 6.043], [7.008, 7.414, 7.593], [8.808, 6.131, 6.069], [6.715, 4.896, 8.357], [2.352, 7.602, 7.639], [0.433, 8.76, 13.078], [8.712, 0.802, 5.417], [2.501, 8.303, 11.616], [2.51, 1.845, 7.728], [8.899, 0.833, 10.017], [6.924, 6.024, 12.196], [0.291, 3.913, 10.719], [8.519, 1.559, 24.309], [3.082, 6.975, 20.291], [8.448, 10.179, 20.306], [3.918, 7.5, 18.517], [7.464, 1.926, 14.843], [8.489, 3.31, 22.355], [7.882, 4.616, 18.155], [1.268, 6.606, 19.613], [0.834, 8.545, 24.383], [4.434, 8.57, 20.755], [7.225, 8.474, 20.544], [1.741, 4.16, 19.384], [4.643, 5.047, 22.839], [8.522, 8.551, 24.319], [8.486, 10.298, 22.363], [1.893, 8.724, 20.48], [5.763, 3.301, 22.543], [3.273, 1.552, 24.321], [8.492, 6.809, 22.354], [4.378, 1.428, 20.642], [0.519, 6.804, 22.554], [3.138, 3.142, 20.213], [6.764, 8.698, 17.278], [9.677, 5.09, 20.606], [3.274, 8.542, 24.309], [7.233, 6.8, 23.935], [1.865, 1.536, 19.835], [9.899, 5.055, 22.84], [7.214, 1.761, 17.445], [3.848, 7.275, 15.783], [7.227, 3.305, 23.935], [3.24, 6.781, 22.361], [8.221, 6.697, 20.276], [2.996, -0.133, 20.133], [9.899, 8.55, 22.852], [3.233, 10.304, 22.364], [3.234, 3.292, 22.355], [3.272, 5.038, 24.315], [9.9, 1.553, 22.847], [0.832, 1.553, 24.378], [0.83, 5.053, 24.373], [7.23, 10.302, 23.943], [5.778, 8.664, 19.119], [6.666, 2.831, 19.72], [0.511, 3.303, 22.557], [1.984, 10.299, 23.953], [6.084, 8.548, 24.367], [0.512, 10.3, 22.569], [8.553, 3.41, 20.167], [5.888, 4.682, 19.142], [6.078, 5.052, 24.364], [9.295, 7.039, 18.475], [8.52, 5.059, 24.306], [2.901, 8.559, 17.084], [5.564, 1.494, 18.588], [2.947, 9.99, 15.669], [4.296, 10.139, 18.546], [1.982, 6.795, 23.946], [0.415, 8.451, 19.0], [9.647, 10.16, 18.641], [4.642, 1.552, 22.845], [9.698, 8.509, 20.717], [6.08, 1.558, 24.368], [9.306, 1.528, 20.711], [7.143, 5.035, 20.709], [4.65, 8.546, 22.842], [0.389, 1.272, 18.11], [5.758, 10.302, 22.559], [6.714, 0.041, 19.408], [1.983, 3.299, 23.944], [5.765, 6.797, 22.544], [4.248, 5.124, 20.548], [7.507, 6.652, 16.847], [0.09, 4.228, 16.072], [4.81, 1.345, 16.616], [4.402, 3.234, 18.664], [9.195, 9.244, 15.048], [7.815, 0.004, 16.106], [3.26, 1.121, 15.986], [1.206, 7.642, 17.25], [9.763, 1.352, 16.46], [1.71, 9.974, 18.284], [1.961, 1.965, 16.82], [3.861, 4.718, 14.738], [3.982, 5.619, 16.156], [5.706, 1.116, 13.542], [8.448, 3.239, 16.315], [7.953, 5.283, 15.512], [3.315, 1.926, 14.514], [5.436, 5.284, 17.068], [4.271, 10.302, 12.555], [0.435, 5.179, 18.216], [6.372, 10.034, 14.643], [1.819, 3.727, 14.973], [6.501, 6.712, 18.967], [9.906, 3.008, 18.567], [2.523, 5.08, 16.866]]}, "run_times": ["melt and quench of 2 cells with the learned potential PET-MAD, 64 runs (169 atoms): 2,076 to 7,426 s each on 4 vCPUs (AMD EPYC, Intel Xeon).", "r²SCAN relaxation, 126 runs (169 atoms): 527 to 4,284 s each on 16 vCPUs (AMD EPYC, Intel Xeon).", "HSE06 single point, 4 runs (169 atoms): 1,064 to 1,341 s each on 16 vCPUs (AMD EPYC, Intel Xeon).", "r²SCAN relaxation, with no result as it passed its time limit: 21,604 s on 16 vCPUs (Intel Xeon)."]}